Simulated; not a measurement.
{"property": "adsorption energy", "adsorbate": "CHF3", "adsorbate_name": "trifluoromethane", "adsorbate_formula": "CHF3", "surface": "TiN(111), with a full layer of O in the places of the next N", "series": ["Adsorption of CHF3 on TiN(111), changing how the surface is ended"], "definition": "The energy of the slab with one adsorbate, less those of the relaxed clean slab and the free adsorbate, so that a negative one means binding. It has no zero-point, thermal or spin–orbit term.", "method": "Plane-wave PAW DFT, with a dipole correction and Gaussian smearing of 0.2 eV, extrapolated to none. r²SCAN+rVV10 relaxed the slabs at a cutoff of 570 eV with a shifted 2×2 mesh, and their energies are single points with a shifted 3×3 mesh. rev-vdW-DF2 and vdW-DF2 each relaxed the lowest structure and its references again, with no search of its own (so a looser form may be lower in it) and with the slab scaled to its own lattice, at 510 eV (570 for vdW-DF2). The free adsorbate is in a box, at Γ with 0.01 eV of smearing. The DFT code's cutoffs are the middle of a smooth edge, and its single points have its search for lower electronic states. The slab's runs have no spin.", "slab": "The slab was cut from the bulk crystal, with 7 atomic layers, of which 4 are Ti. The lowest 3 are held at the bulk's places. A held layer of O covers its back. Its cell has 48 Ti, 36 N and 24 O, and one adsorbate on one side, which is 1.08 per nm².", "search": "The learned potential PET-MAD with D3 and another learned potential proposed poses from 208 starts and 48 further moves. DFT took a few steps in 10 trials, and went on to relax 4. The search was for the whole molecule, and didn't look for its reactions, whose products may lie much lower. Starts were put in contact, so a barrier may lie between the gas and a structure here.", "known_errors": "This sort of face wasn't checked against measurements. On others r²SCAN+rVV10 mostly bound small adsorbates too strongly, with mean errors of 23% for atoms, radicals and CO on bare metals, 31% for other molecules there and 41% on bare conducting compounds. Against the RPA on its own structures, on Cu, Ru, Mo and TiN, r²SCAN+rVV10 bound molecules more strongly by 0.42 eV on average (44%, in 38 cases), and atoms and radicals by 0.45 eV (12%, in 17). rev-vdW-DF2 did so by 21% and 13%. In 70 random cases, two searches that were at least as thorough as this one differed by over 0.05 eV in five (by up to 1.2 eV, or about 50%), and in a sixth only one of them found a minimum with the molecule whole. So a lower structure is missed in a few per cent or more. In 25 cases, 1.3 to 2 times the area moved the energy by 0.02 eV on average (1%), and 0.19 at most. On ten metallic faces two more held layers moved CO's and O's energies by 0.06 eV on average (2%), and by 0.13 at most.", "notes": ["The full, ordered layer is an idealised ending."], "adsorption_energy_eV": {"r²SCAN+rVV10": -0.23, "rev-vdW-DF2": -0.17, "vdW-DF2": -0.21}, "agreement": "The 3 functionals agree on the sign. They span 0.06 eV, or 26% of r²SCAN+rVV10's value.", "in_r²SCAN+rVV10": {"geometry": {"about": "A bond here is a distance within 0.4 Å of the sum of two covalent radii, or 0.3 Å with H.", "binding": "No atom of it is within bonding distance of the surface, and it has no ordinary hydrogen bond.", "pair_that_comes_nearest_to_a_bond_ang": {"adsorbate F to surface Ti": 3.46}, "height_of_its_lowest_F_over_the_outermost_O_ang": 2.53, "its_most_changed_bonds_free_and_adsorbed_ang": {"C–F": [[1.338, 1.341], [1.338, 1.34], [1.339, 1.337]], "C–H": [[1.091, 1.091]]}, "largest_move_in_the_slab_but_for_H_ang": {"Ti": 0.02}, "shortest_distance_to_its_periodic_images_ang": 8.18}, "parts_of_the_energy_eV": {"straining_the_slab": 0.0, "straining_the_adsorbate": 0.0, "joining_the_two_in_those_shapes": -0.23}, "rVV10's_term_within_the_whole_eV": -0.16, "bader_charges_e": {"net_on_the_adsorbate's_atoms": -0.01}, "dipole_of_the_free_adsorbate_debye": 1.56, "work_function_clean_and_covered_eV": [5.64, 5.81], "d_band_centre_of_the_clean_site_from_the_fermi_level_eV": {"Ti": 0.69}, "vibrations": {"about": "Harmonic and unscaled. The slab is fixed. Modes against the surface are rough, and those under 100 cm⁻¹ aren't listed.", "free_per_cm": [3102, 1376, 1375, 1133, 1128, 1125, 696, 503, 503], "adsorbed_per_cm": [3107, 1373, 1368, 1136, 1122, 1109, 694, 505, 504], "change_of_zero_point_energy_on_adsorption_eV": 0.01}, "structure": {"about": "In Å, from the slab's nearest atom, with z along the outward normal.", "cell_ang": [[10.347, 0.0, 0.0], [-5.174, 8.961, 0.0], [0.0, 0.0, 26.0]], "adsorbate": ["C -0.02 -0.50 2.99", "H 0.05 0.53 2.64", "F 1.01 -1.23 2.53", "F -1.16 -1.07 2.55", "F -0.01 -0.56 4.32"], "nearest_atoms_of_the_slab": ["O 0.00 0.00 0.00", "O -2.59 -1.50 -0.01", "O 2.59 -1.50 0.00", "O 0.00 -2.99 0.00", "Ti 0.87 -1.49 -0.92", "O 0.00 2.98 0.00", "Ti -1.72 0.00 -0.93", "O 2.59 1.49 0.00", "Ti 0.87 1.50 -0.95", "O -2.58 1.49 0.00"]}}, "as_the_other_functionals_relaxed_it": {"rev-vdW-DF2": {"lattice_longer_by_percent": 0.1, "distance_from_its_F_to_Ti_ang": 3.64}, "vdW-DF2": {"lattice_longer_by_percent": 2.5, "distance_from_its_F_to_Ti_ang": 3.45, "note": "Relaxed again without the adsorbate, its slab ended 0.02 eV below its first form in this functional, and its energies count from that lower one."}}, "orbital_levels_from_the_vacuum_eV": {"about": "An empty level within 1.2 eV of the vacuum is left out.", "r²SCAN+rVV10": {"free_adsorbate": {"highest_filled": -9.95}}}, "runs_below": "They are those on the slab with its adsorbate, and any that ran out of memory. The references' had like inputs, and are left out with their warnings. The first steps were stopped after six on purpose, which the DFT code can call a failure.", "run_times": ["relaxations with a learned potential, and not DFT (113 atoms): 23 s on one shared H100.", "search for poses with the learned potential PET-MAD-S 1.6.0 and D3 (113 atoms): 718 s on 16 vCPUs (Intel Xeon).", "r²SCAN+rVV10 first steps from several poses in the DFT code, 3 runs (113 atoms): 592 to 1,658 s each on 8 vCPUs (Intel Xeon).", "r²SCAN+rVV10 relaxation, 2 runs (113 atoms): 64 to 101 s each on 8 vCPUs (AMD EPYC, Intel Xeon).", "r²SCAN+rVV10 forces at displaced structures, for vibrations, in the DFT code (113 atoms): 3,537 s on 8 vCPUs (Intel Xeon).", "r²SCAN+rVV10 single point, 4 runs (113 atoms): 357 to 819 s each on 8 vCPUs (AMD EPYC, Intel Xeon).", "rev-vdW-DF2 relaxation (113 atoms): 344 s on 8 vCPUs (Intel Xeon).", "rev-vdW-DF2 single point (113 atoms): 208 s on 8 vCPUs (Intel Xeon).", "vdW-DF2 relaxation (113 atoms): 584 s on 8 vCPUs (AMD EPYC).", "vdW-DF2 single point (113 atoms): 120 s on 8 vCPUs (AMD EPYC)."]}